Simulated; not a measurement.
{"formula": "C18H11BrCl2N2O", "space_group": "P-1", "property": "band gap", "method": {"name": "HSE06, without phonons or spin–orbit coupling, but for the values that name the coupling", "program": "dft", "known_error": ""}, "notes": ["Coordinates of k are in the reciprocal axes of the conventional cell."], "structure": {"cell": {"a": 8.703, "b": 9.362, "c": 11.552, "alpha": 102.9, "beta": 102.32, "gamma": 112.99}, "sites": [["C", "2i", 0.0231, 0.2208, 0.3389], ["C", "2i", 0.0473, 0.1982, 0.2212], ["C", "2i", 0.1057, 0.1669, 0.4251], ["C", "2i", 0.0922, 0.7119, 0.6302], ["C", "2i", 0.1227, 0.5322, 0.7648], ["C", "2i", 0.1495, 0.1233, 0.1903], ["C", "2i", 0.1615, 0.618, 0.6724], ["C", "2i", 0.2071, 0.0908, 0.395], ["C", "2i", 0.2271, 0.0693, 0.2774], ["C", "2i", 0.2625, 0.5261, 0.9787], ["C", "2i", 0.2652, 0.689, 0.5185], ["C", "2i", 0.2711, 0.6051, 0.8892], ["C", "2i", 0.278, 0.6054, 0.6028], ["C", "2i", 0.3948, 0.539, 0.6224], ["C", "2i", 0.3981, 0.5879, 0.0927], ["C", "2i", 0.423, 0.7528, 0.9197], ["C", "2i", 0.4387, 0.1811, 0.9673], ["C", "2i", 0.4527, 0.2651, 0.8821], ["H", "2i", 0.0183, 0.7657, 0.849], ["H", "2i", 0.0012, 0.5259, 0.7812], ["H", "2i", 0.0891, 0.1839, 0.5166], ["H", "2i", 0.0936, 0.4033, 0.7223], ["H", "2i", 0.1666, 0.1062, 0.0988], ["H", "2i", 0.2698, 0.05, 0.4629], ["H", "2i", 0.312, 0.7789, 0.3785], ["H", "2i", 0.3221, 0.0653, 0.9447], ["H", "2i", 0.3886, 0.5232, 0.1599], ["H", "2i", 0.4064, 0.6498, 0.4058], ["H", "2i", 0.4332, 0.8178, 0.8528], ["O", "2i", 0.1546, 0.7529, 0.5337], ["N", "2i", 0.3413, 0.7152, 0.432], ["N", "2i", 0.4957, 0.4873, 0.6405], ["Br", "2i", 0.3597, 0.9582, 0.2328], ["Cl", "2i", 0.0745, 0.3435, 0.9475], ["Cl", "2i", 0.281, 0.1817, 0.7401]], "relaxed_in": "r²SCAN+rVV10", "starting_structure": "a measured one from the Crystallography Open Database"}, "values": {"band_gap_eV": 3.26, "gap_type": "indirect", "valence_top_at": "zone-boundary point k = (0, 0.5, −0.5)", "conduction_bottom_at": "zone-boundary point k = (0.5, 0, 0)", "least_direct_gap_eV": 3.34, "least_direct_gap_at": "zone-boundary point k = (0.5, 0, 0)", "band_gap_with_spin_orbit_eV": 3.26}, "ground_state": {"method": "r²SCAN+rVV10", "program": "dft", "energy_above_hull_meV_per_atom": 329, "band_gap_eV": 2.59, "magnetic_order": "none"}, "notes_on_the_results": {"notes": ["Spin–orbit coupling doesn't change the gap in r²SCAN on this structure, and so is taken not to change HSE06's.", "The remaining notes are on the crystal's structure and ground state.", "Its volume ends 5% smaller than in the measured structure from which it began. The calculation leaves out thermal and zero-point expansion."]}, "run_times": {"this_property": ["HSE06 single point with band energies (70 atoms, 12 k-points, bands at 6 k-points): 79 s on 32 vCPUs (Intel Xeon).", "r²SCAN single point, 2 runs (70 atoms): 12 s (18 k-points) and 18 s (60 k-points) on 16 vCPUs.", "r²SCAN single point with band energies, 3 runs (70 atoms, 18 k-points): from 56 s (bands at 98 k-points) to 65 s (bands at 45 k-points) on 16 vCPUs (Intel Xeon), summing to 3.0 min.", "r²SCAN+SOC single point with band energies (70 atoms, 18 k-points, with a search for the band edges over many further k-points): 64 s on 16 vCPUs (Intel Xeon).", "Together these used 1.9 vCPU-hours.", "Of these, the runs added for a study of the band edges with spin–orbit coupling (methods run: r²SCAN, r²SCAN+SOC) used 72 vCPU-minutes.", "A calculation may also rest on runs that weren't added for it."]}}